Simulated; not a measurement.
{"material": "amorphous Al₄₀Si₃₀Mg₂₃P₇ oxide", "nominal_atomic_percent": {"Al": 15.36, "Mg": 8.83, "O": 61.61, "P": 2.69, "Si": 11.52}, "how_its_cells_were_made": "The learned potential PET-MAD-S 1.6 cooled 6 melts of about 100 atoms (starting temperature 3500 to 4000 K) at 76 to 89 K/ps, with its pressure corrected to DFT's, to 45% of their starting temperature, and then to 300 K in a few ps. VASP, in r²SCAN+rVV10 without spin, then relaxed each glass's atoms and volume at 0 K. Springs kept the hot anions from pairing. So fast a quench leaves more disorder than a real glass has, and the composition may really crystallise or unmix.", "cells": 6, "density": {"method": "The volume that VASP's r²SCAN+rVV10 gave after the learned potential's quench.", "known_error": "It was 4% from the measured density (root mean square) in 45 oxide glasses and dense films.", "g_per_cm3": 2.85}, "thermal_conductivity": {"method": "Calculated by the harmonic theory of Allen and Feldman, in r²SCAN+rVV10 without spin, by our plane-wave PAW DFT code. That relaxed each cell's atoms again at its volume, to 0.003 eV/Å, and found its force constants by perturbation theory, at 500 eV and Γ. They were interpolated to 4×4×4 wavevectors, with the long-ranged forces of the Born charges. A mode's diffusivity sums its couplings to the others by the heat flux, and we gave that sum's delta function a Gaussian's standard deviation of 1.4 to 1.5 meV, which is four spacings of the lower half of the modes. The modes have Bose–Einstein statistics, and the structure is frozen at every temperature. Anharmonicity, the long free paths of sound waves, any electrons' heat and a film's interfaces are left out.", "known_error": "It usually reads low, and it failed its check on films. For about 55 bulk oxide glasses at room temperature, it gave a median 0.8 of the measured value, and 0.65 to 1.1 for eight in ten. About a quarter of those were measured as diffusivities, which we multiplied by our own heat capacities. For 19 oxide and nitride films the median was 0.8 too, but that range was 0.5 to 1.6, and it predicted the changes between one laboratory's films no better than assuming none. In–Zn and In–Ga–Zn oxides read 0.45 to 0.75, and no oxide of Hf or Zr could be checked. Other temperatures are nearly unchecked, and the cold values can be much lower still, as Si₃N₄'s was at 100 K.", "numerical_tests": "In tests on three to fourteen oxide cells each, other k-points, a higher cutoff or HSE06 moved the value at 300 K by under 2%. Twice the atoms moved Al₂O₃'s by 2%, and SiO₂'s by −1 ± 8%. VASP's force constants, with our own sum, agreed within 3% in two cells.", "at_300_k_w_per_m_k": 1.12, "its_standard_error_over_the_cells": 0.03, "by_cell_at_300_k_w_per_m_k": {"1": 1.03, "2": 1.15, "3": 1.1, "4": 1.22, "5": 1.06, "6": 1.13}, "thermal_diffusivity_at_300_k_mm2_per_s": 0.499, "by_temperature_w_per_m_k": {"100 K": 0.496, "150 K": 0.736, "200 K": 0.907, "250 K": 1.03, "300 K": 1.12, "400 K": 1.23, "500 K": 1.3, "600 K": 1.34}}, "minimum_thermal_conductivity": {"method": "Cahill and Pohl's formula, for comparison, with the speeds of sound from Voigt's averages of VASP's r²SCAN+rVV10 elastic constants. For those a learned potential proposed how the ions follow a strain.", "known_error": "For about 75 oxides and nitrides, the value at 300 K was a median 1.0 times the measured one, and 0.7 to 1.6 for eight in ten. Such cells' Young's moduli average about a fifth under the measured ones, so the speeds are probably a tenth low.", "longitudinal_and_transverse_speeds_km_per_s": [6.92, 3.81], "at_300_k_w_per_m_k": 1.3, "at_high_temperature_w_per_m_k": 1.6}, "thermodynamics": {"method": "Our harmonic sums over the same r²SCAN+rVV10 modes of our DFT code, at constant volume.", "known_error": "They weren't checked against measurements. They leave out anharmonicity, expansion, the glass transition and the configurational entropy.", "heat_capacity_j_per_g_k": {"100 K": 0.258, "150 K": 0.428, "200 K": 0.572, "250 K": 0.689, "300 K": 0.784, "400 K": 0.92, "500 K": 1.01, "600 K": 1.06}, "vibrational_entropy_at_300_k_j_per_k_and_mole_of_atoms": 14.2, "zero_point_energy_mev_per_atom": 94.1}, "vibrations": {"method": "Our sums over the same harmonic r²SCAN+rVV10 modes and Allen–Feldman diffusivities of our DFT code, with the cells pooled. A participation ratio is 1 where all atoms share a mode's energy equally.", "known_error": "They weren't checked against measurements. In four cells of various glasses, VASP's wavenumbers agreed within about 5 cm⁻¹ (root mean square). So small a cell describes the lowest band poorly, and overstates a localised mode's participation ratio.", "columns": ["per cent of the modes", "their mean diffusivity in mm²/s", "per cent of the conductivity at 300 K", "their mean participation ratio at Γ", "per cent of the infrared intensity at Γ, by the Born charges of every cell"], "by_wavenumber_per_cm": {"0 to 100": [3.8, 0.994, 11.9, 0.39, 0.4], "100 to 200": [12.4, 0.682, 25.5, 0.48, 1.8], "200 to 300": [14.5, 0.585, 23.8, 0.46, 4.1], "300 to 400": [14.0, 0.484, 17.0, 0.47, 7.3], "400 to 500": [11.9, 0.386, 10.0, 0.45, 11.4], "500 to 600": [9.7, 0.299, 5.3, 0.38, 9.4], "600 to 700": [8.0, 0.254, 3.0, 0.33, 8.6], "700 to 800": [6.4, 0.208, 1.6, 0.24, 9.8], "800 to 900": [4.3, 0.132, 0.5, 0.12, 10.8], "900 to 1000": [5.5, 0.152, 0.6, 0.12, 14.1], "1000 to 1100": [5.6, 0.165, 0.5, 0.13, 12.5], "1100 to 1200": [3.4, 0.187, 0.3, 0.08, 8.0], "1200 to 1300": [0.6, 0.134, 0.0, 0.04, 1.7]}}, "dielectric_response": {"method": "Perturbation theory in r²SCAN+rVV10 by our DFT code, on a shifted 2×2×2 mesh, with the ions' part from the harmonic modes at Γ. One soft mode can dominate that part in a cell, so these are medians over every cell.", "known_error": "These weren't themselves checked against measurements. In 356 oxide cells both constants were a median 2% above those of a method in VASP, whose static constant erred by about 25% against measured oxides. That one was 1.6 to 1.8 times too high for five of nine films with much La or Zr, and only 0.4 to 0.6 of the four highest measured constants, those of Nb₂O₅, SrTa₂O₆, LaLuO₃ and a bismuth borate.", "electronic_dielectric_constant": 2.58, "static_dielectric_constant": 7.1, "mean_born_charges_e": {"Al": 2.73, "Mg": 2.07, "O": -1.71, "P": 3.43, "Si": 3.11}}, "run_times": ["r²SCAN+rVV10 relaxation, perturbation theory with a field and Allen–Feldman sums in our DFT code, 6 runs (97 to 102 atoms): 384 to 420 s each on 16 vCPUs (AMD EPYC)."]}